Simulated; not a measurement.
{"formula": "Mg6VH16", "space_group": "Fm-3m", "property": "orbital make-up of the electronic states", "method": {"name": "r²SCAN, with Löwdin's projections of the states", "program": "our DFT code", "known_error": "In our tests on 61 crystals, our DFT code and VASP agreed within 0.05 eV on a centre and 1 point on a share nine times in ten, but another choice of orbitals often changes a share by 10 to 60% of itself, and typically moves a centre by 0.1 eV, or by 0.3 for an early metal's d and 0.7 for a metal's p."}, "notes": ["Our DFT code projects the states on free atoms' orbitals, made orthogonal by Löwdin's method, and our own script averages over energy, so counts and shares are approximate.", "A shell's centre is the mean energy of the middle 80% of its filled states, over all its element's atoms, and its marks are the means around their 10% and 90% points. Its count includes its share of the bonds, so a formally empty shell has one too.", "Energies are from the Fermi level, and states are counted down to −12 eV, or −17 for V 3d. A shell may have gaps between its marks, so its centre is a mean and needn't be a level. Weight in a distant band can pull a mark far out, and the centre too.", "Densities of states are of both spins, and are converged to about 5%, except beside narrow peaks and in dips. Those at the Fermi level are averaged over about 0.1 eV, so beside a steep edge they take in its tail.", "The rest of the states lies in shells that aren't named, such as most elements' outer s, or in no orbital, as between the atoms. Most metals' empty p shells aren't projected on, so their neighbours' counts and shares take in part of that weight.", "The remaining notes are on the crystal's structure and ground state.", "r²SCAN can give a metal moments that are too large, or that the real one lacks, and can choose the wrong order."], "values": {"filled_shells": {"V 3d": {"electrons_per_atom": 4.0, "centre_eV": -2.48, "lower_mark_eV": -5.3, "upper_mark_eV": -1.1}, "H 1s": {"electrons_per_atom": 1.5, "centre_eV": -4.41, "lower_mark_eV": -7.4, "upper_mark_eV": -2.3}}, "states_at_the_fermi_level_per_eV_per_atom": 0.05, "mean_states_per_eV_per_atom_in_ranges_from_the_fermi_level": {"−1.5 to 0 eV": 0.087, "−0.3 to 0 eV": 0.061, "0 to 0.3 eV": 0.06, "0 to 1.5 eV": 0.079}, "shares_at_the_fermi_level_percent": {"H 1s": 90, "V 3d": 3, "the rest": 7}, "states_at_the_fermi_level_per_eV_per_atom_of_its_element": {"V 3d": 0.035, "H 1s": 0.065}}, "structure": {"cell": {"a": 9.347}, "sites": [["Mg", "24d", 0, 0.25, 0.25], ["V", "4a", 0, 0, 0], ["H", "32f", 0.1099, 0.1099, 0.1099], ["H", "32f", 0.3565, 0.3565, 0.3565]], "relaxed_in": "r²SCAN", "starting_structure": "a calculated one from the Materials Project"}, "ground_state": {"method": "r²SCAN", "program": "our DFT code", "energy_above_hull_meV_per_atom": 88, "magnetic_order": "antiferromagnetic"}, "notes_on_the_results": {"notes": ["Within 1.5 eV of the Fermi level the density of states, per eV and atom and averaged over about 0.1 eV, is highest (0.36) at −1.20 eV. It stays above half of that from −1.33 to −1.07 eV. Unaveraged, it is under 0.002, as in a gap or a very light band, from about −1.09 to −0.69 eV.", "The remaining notes are on the crystal's structure and ground state.", "The ground state's Fermi level lies about 0.7 eV above a gap of about 0.4 eV, with 2 electrons between them for every 46 atoms, and about 1.9 eV below a gap of about 0.6 eV, with 6 holes between them for every 46 atoms."]}, "run_times": {"this_property": ["Our DFT code, r²SCAN single point with density of states (46 atoms, 144 k-points, 700-point k-mesh for the density of states, spin-polarised): 42 s on 16 vCPUs (AMD EPYC)."]}}